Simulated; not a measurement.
{"formula": "KCuSc2S4", "space_group": "Cmcm", "property": "refractive index and optical absorption", "method": {"name": "r²SCAN by independent particles, moved to HSE06's gap, without excitons, local fields, phonons or spin–orbit coupling", "program": "dft", "known_error": "In our tests on 54 crystals with direct gaps over 1.2 eV, it missed the refractive index measured below the gap by 3% on average, while Abbe numbers were about a quarter too high, and absorption near the edge was often only half the measured."}, "notes": ["The onsets share the error of HSE06's gap. In our tests on 80 compounds of Cu or Ag, HSE06 missed the measured gap by 0.35 eV on average, and was usually too narrow.", "Coordinates of k are in the reciprocal axes of the conventional cell.", "The remaining notes are on the crystal's structure and ground state.", "r²SCAN puts Cu's and Ag's filled d levels too high, so such a compound's gap is typically 0.6 to 1.1 eV too narrow, and can close."], "caution": "Some of these results are doubtful; see the notes after them.", "values": {"refractive_index_at_long_wavelengths": 2.56, "electronic_permittivity": 6.57, "refractive_index_at_589_nm": 2.88, "refractive_index_at_589_nm_by_polarisation": {"along a": 2.87, "along b": 2.78, "along c": 2.98}, "birefringence_at_long_wavelengths": 0.189, "birefringence_at_589_nm": 0.206, "abbe_number": null, "onset_of_direct_absorption_at_1_per_μm_eV": 2.08, "onset_above_band_gap_eV": 0.42, "onset_of_direct_absorption_at_10_per_μm_eV": 3.04, "direct_absorption_at_589_nm_per_μm": 1.4, "efficiency_of_an_ideal_solar_cell_0.5_μm_thick_by_direct_absorption_percent": 16.2}, "structure": {"cell": {"a": 3.781, "b": 12.946, "c": 13.206}, "sites": [["K", "4c", 0, 0.1124, 0.25], ["Cu", "4c", 0, 0.8353, 0.25], ["Sc", "8f", 0, 0.3667, 0.064], ["S", "4a", 0, 0, 0], ["S", "4c", 0, 0.4323, 0.25], ["S", "8f", 0, 0.2605, 0.6054]], "relaxed_in": "r²SCAN", "starting_structure": "a calculated one from the Alexandria database"}, "ground_state": {"method": "r²SCAN", "program": "dft", "energy_above_hull_meV_per_atom": 8, "magnetic_order": "none"}, "notes_on_the_results": {"notes": ["Every transition is moved up by 0.81 eV, which makes the least direct gap 1.88 eV, as in HSE06. The band gap in HSE06 is 1.66 eV, and without phonons nothing is absorbed between the two.", "The transition across r²SCAN's least direct gap, at the zone-boundary point k = (0, 1, 0), is forbidden or nearly so: its Kane energy 2|p|²/m is under 0.01 eV. The first transition at that point whose mean Kane energy is 1 eV or more lies 1.76 eV higher.", "Some polarisation reaches 1 per μm at 1.93 eV, and at 2.27 eV all of them do, a spread of 0.34 eV. By axis, it is first reached at 1.93 eV along a, 2.08 eV along b and 2.27 eV along c. In between, the strongest absorption falls back to 1.5 per μm, at 2.05 eV.", "Up to 9 eV, the mean ε₂, smoothed by 0.1 eV, has 5 peaks, of which the lowest in energy and the most prominent are 0.57 at 2.3 eV, 8.3 at 3.5 eV, 8.4 at 4.3 eV and 5.8 at 7.8 eV.", "Light of 589 nm lies above the direct gap, so the index there is the real part of a complex one, which we haven't tested and which can change fast with the wavelength. The mean index rises by 0.1649 from 656 to 486 nm, for an Abbe number of 11.4, which doesn't count, since the crystal absorbs at or near those wavelengths.", "Sunlight (AM1.5G) offers 23.6 mA/cm² above the band gap of 1.66 eV, of which a film 500 nm thick on a mirror, with no reflection at its front, absorbs 13.1 by direct transitions. With only the radiative loss of a perfect absorber with that gap, a film's efficiency would be 16.2%."]}, "run_times": {"this_property": ["HSE06 single point with band energies (16 atoms, 54 k-points, bands at 2 k-points): 45 s on 16 vCPUs (Intel Xeon).", "r²SCAN single point with independent-particle optics (16 atoms, 96 k-points, 157 bands, k·p interpolation between the k-points): 2.7 min on 4 vCPUs (Intel Xeon).", "r²SCAN single point with independent-particle optics (16 atoms, 96 k-points, 1 k-point for the optics, 43 empty bands): 58 s on 4 vCPUs (Intel Xeon).", "Together these used 27 vCPU-minutes."]}}